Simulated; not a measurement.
{"formula": "Mg6MnS8", "space_group": "Fm-3m", "property": "band gap", "method": {"name": "HSE06, without phonons or spin–orbit coupling", "program": "dft", "known_error": "In our tests on 44 magnetic insulators of 3d metals, HSE06 missed the measured gap, mostly an edge of absorption, by 0.7 eV on average, and was usually too wide."}, "notes": ["Whether the gap is direct is judged in the zone of the magnetic cell, which is twice as large as the crystal's primitive cell and folds its bands.", "The remaining notes are on the crystal's structure and ground state.", "r²SCAN can choose the wrong magnetic order, or give one to a crystal that really has none."], "structure": {"cell": {"a": 10.321}, "sites": [["Mg", "24d", 0, 0.25, 0.25], ["Mn", "4a", 0, 0, 0], ["S", "8c", 0.25, 0.25, 0.25], ["S", "24e", 0.2322, 0, 0]], "relaxed_in": "r²SCAN", "starting_structure": "a calculated one, made by putting other elements into a structure from the Materials Project or the Crystallography Open Database and relaxing it with the learned potential PET-OMat"}, "values": {"band_gap_eV": 1.34, "gap_type": "indirect", "least_direct_gap_eV": 1.65}, "ground_state": {"method": "r²SCAN", "program": "dft", "energy_above_hull_meV_per_atom": 14, "band_gap_eV": 0.99, "magnetic_order": "antiferromagnetic"}, "run_times": {"this_property": ["HSE06 single point with band energies (30 atoms, 18 k-points, bands at 4 k-points, spin-polarised): 68 s on 16 vCPUs (AMD EPYC).", "PBEsol+U single point, 6 runs (30 atoms, 4 k-points, spin-polarised): 12 to 20 s each on 4 vCPUs (AMD EPYC), summing to 93 s.", "PBEsol+U search for the lowest filling of the orbitals (30 atoms, 4 k-points, spin-polarised, light settings): 8 s on 4 vCPUs (AMD EPYC).", "HSE06 single point with band energies (30 atoms, 18 k-points, bands at 4 k-points, spin-polarised): 6.5 min on 32 vCPUs (AMD EPYC).", "Together these used 3.9 vCPU-hours."]}}